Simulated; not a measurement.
{"material": "Au(111) on MgTiO₃(0001) (ilmenite structure)", "family": "metal films on oxides and halides", "design": {"metal": "Au(111)", "substrate": "MgTiO3(0001)"}, "interface": "Au(111) on MgTiO₃(0001) (ilmenite structure)", "metal_structure": "fcc", "model": "A clean film on a clean face, at 0 K. It is strained to a common cell with at least six of its atoms to a layer, and never to a smaller one or a multiple of that, even where the two lattices match, so it usually meets the face at many different sites. The work of adhesion is the work to part them, or twice the metal's surface energy if that is less. The contact angle follows from it by the Young–Dupré equation.", "method": "r²SCAN+rVV10 with PAW at 450 eV, in the DFT code. The learned potential PET-MAD searched for the face's reconstruction and the film's placing, and DFT relaxed the lowest that it found, with the ceramic's lower half held and the film's outer layers rigid. There is no dipole correction. Each material's crystal and surface energy, and an insulator's band edges, were calculated once beforehand, and aren't among this design's timed runs.", "check_against_measurements": {"summary": "The work of adhesion was compared with published wetting, mostly read at second hand (Harding 1970, Ogino 1973, Li 1992, Gladkikh 2015, and others). Nearly all is of liquid drops, whose works were divided by 0.78, the median ratio of the liquids' measured tensions to the calculated surface energies. On 46 pairs, changes were 0.73 J/m² off, against 0.84 for predicting none, but changes of substrate alone were no better than predicting none, and Fe, Co and Ni on silica came out about 1 J/m² too low. So the least change is supported only for a change of metal. A single contact angle, fitted to all pairs, does better, at 0.60. Pairs that reacted in the laboratory were left out, though some are allowed here, such as Ti on MgO. The angle was not scored, and the height and the barrier are unchecked. Three pairs that were found later, on Y₂O₃ and BaTiO₃, were missed by 0.4 to 0.6 J/m², and leave those figures nearly as they are. Only 16 of the listed crystals were compared, so the rest are unchecked, as are films of Sb, Bi and compounds.", "properties": {"work of adhesion": {"bar": "missed, with an error in a change of 0.73 J/m² where at most 0.45 was allowed, and 73% of signs right where 80% were needed", "least_change_taken_as_resolved": "0.8 J/m²"}}, "failed": {"a work of adhesion's change between two substrates": "an error in a change of 0.68 J/m², against a bar of 0.45 and 0.60 for predicting no change"}}, "known_limit": "The work to part is the strained film's, while the metal's surface energy is the unstrained one. The contact angle, the cap on the work of adhesion and any interface energy therefore mix the two, and may be biased where the strain changes the film's area by over 5%, as it does in this cell. The size of that bias wasn't calculated.", "warnings": ["There is no Hubbard U, and no spin unless the metal is a magnet, so electrons that pass to the oxide's cations are poorly described."], "work_of_adhesion_J_per_m2": 0.73, "work_to_part_J_per_m2": 0.73, "work_to_part_before_sides_relax_J_per_m2": 0.78, "work_to_part_by_PET_MAD_J_per_m2": 0.33, "given_back_as_sides_relax_J_per_m2": {"film": 0.02, "ceramic": 0.03}, "contact_angle_degrees": 114, "metal_surface_energy_J_per_m2": 1.22, "ceramic_surface_energy_mean_of_both_faces_J_per_m2": 1.4, "first_layer_above_highest_ceramic_atom_angstrom": 2.47, "first_layer_to_nearest_ceramic_atom": {"Au–Mg": {"least_angstrom": 2.73, "mean_angstrom": 3.13, "film_atoms": 13, "film_atoms_near_the_least": 7, "near_means_within_angstrom": 0.35}, "Au–O": {"least_angstrom": 2.82, "mean_angstrom": 3.13, "film_atoms": 13, "film_atoms_near_the_least": 8, "near_means_within_angstrom": 0.35}, "Au–Ti": {"least_angstrom": 3.78, "mean_angstrom": 4.2, "film_atoms": 13, "film_atoms_near_the_least": 6, "near_means_within_angstrom": 0.35}}, "in_the_top_angstrom_of_a_cell_of_the_bare_face": "1 Mg and 3 O", "area_angstrom2": 88.1, "film_principal_strains": [-0.0351, -0.0351], "angle_as_laid_between_film_shortest_in_plane_bond_and_face_shortest_repeat_degrees": 13.9, "k_mesh": [3, 3, 1], "electron_barrier_with_HSE06_edges_eV": 3.27, "ceramic_HSE06_gap_on_its_mesh_eV": 5.34, "barrier_range_over_the_middle_atoms_eV": 0.14, "barrier_definition": "The bulk's HSE06 conduction edge, lined up on the electrostatic potential at the slab's middle atoms, less the slab's r²SCAN+rVV10 Fermi level. The range is the span of those atoms' line-ups. That span is between single sites of a thin, relaxed slab, and isn't the mean's error. In 173 test designs the innermost atoms alone moved the mean by at most about 0.25 eV.", "bulk_HSE06_and_r2SCAN_edges_seconds_on_16_CPUs": 20, "crystals": ["MgTiO₃ is indexed in R-3, with a = 5.043 Å, c = 13.833 Å, as DFT relaxed it. It started from the Crystallography Open Database's entry 9003758, which PET-MAD relaxed first."], "structure_relaxed_by_PET_MAD": {"cell_angstrom": [[10.087, 0.0, 0.0], [5.043, 8.735, 0.0], [0.0, 0.0, 28.907]], "elements": ["Mg", "Mg", "Mg", "Mg", "O", "O", "O", "O", "O", "O", "O", "O", "O", "O", "O", "O", "Ti", "Ti", "Ti", "Ti", "Ti", "Ti", "Ti", "Ti", "O", "O", "O", "O", "O", "O", "O", "O", "O", "O", "O", "O", "Mg", "Mg", "Mg", "Mg", "Mg", "Mg", "Mg", "Mg", "O", "O", "O", "O", "O", "O", "O", "O", "O", "O", "O", "O", "Ti", "Ti", "Ti", "Ti", "Ti", "Ti", "Ti", "Ti", "O", "O", "O", "O", "O", "O", "O", "O", "O", "O", "O", "O", "Mg", "Mg", "Mg", "Mg", "Au", "Au", "Au", "Au", "Au", "Au", "Au", "Au", "Au", "Au", "Au", "Au", "Au", "Au", "Au", "Au", "Au", "Au", "Au", "Au", "Au", "Au", "Au", "Au", "Au", "Au", "Au", "Au", "Au", "Au", "Au", "Au", "Au", "Au", "Au", "Au", "Au", "Au", "Au", "Au", "Au", "Au", "Au", "Au", "Au", "Au", "Au", "Au", "Au", "Au", "Au", "Au"], "positions_angstrom": [[2.519, 1.453, 5.5], [5.041, 5.821, 5.5], [7.562, 1.453, 5.5], [10.084, 5.821, 5.5], [3.491, 3.042, 5.79], [6.013, 7.41, 5.79], [8.534, 3.042, 5.79], [11.056, 7.41, 5.79], [5.7, 1.501, 5.789], [8.222, 5.868, 5.789], [10.744, 1.501, 5.789], [13.265, 5.868, 5.789], [5.932, 4.185, 5.789], [8.453, 8.552, 5.789], [10.975, 4.185, 5.789], [13.497, 8.552, 5.789], [15.128, 8.733, 6.62], [12.606, 4.366, 6.62], [10.085, 8.733, 6.62], [7.563, 4.366, 6.62], [5.042, 2.91, 7.114], [7.563, 7.278, 7.114], [10.085, 2.91, 7.114], [12.607, 7.278, 7.114], [4.088, 4.294, 7.987], [6.609, 8.661, 7.987], [9.131, 4.294, 7.987], [11.653, 8.661, 7.987], [4.322, 1.392, 7.987], [6.844, 5.76, 7.987], [9.365, 1.392, 7.987], [11.887, 5.76, 7.987], [6.716, 3.046, 7.987], [9.238, 7.413, 7.987], [11.76, 3.046, 7.987], [14.281, 7.413, 7.987], [2.522, 1.456, 8.915], [5.043, 5.824, 8.915], [7.565, 1.456, 8.915], [10.086, 5.824, 8.915], [-0.002, 0.0, 9.522], [2.52, 4.368, 9.522], [5.041, -0.0, 9.522], [7.564, 4.368, 9.521], [0.962, 1.551, 10.4], [3.486, 5.917, 10.402], [6.004, 1.551, 10.402], [8.528, 5.917, 10.405], [3.217, 0.061, 10.404], [5.741, 4.426, 10.407], [8.26, 0.06, 10.401], [10.781, 4.428, 10.402], [3.38, 2.757, 10.403], [5.902, 7.123, 10.399], [8.421, 2.756, 10.405], [10.943, 7.123, 10.402], [5.042, 2.909, 11.299], [7.559, 7.278, 11.297], [10.087, 2.913, 11.297], [12.605, 7.28, 11.297], [2.517, 1.454, 11.784], [5.038, 5.825, 11.786], [7.566, 1.453, 11.786], [10.084, 5.826, 11.789], [6.606, 2.796, 12.614], [9.13, 7.172, 12.615], [11.651, 2.804, 12.605], [14.174, 7.174, 12.606], [4.352, 4.325, 12.615], [6.867, 8.691, 12.606], [9.396, 4.323, 12.609], [11.914, 8.688, 12.602], [4.159, 1.606, 12.612], [6.682, 5.979, 12.607], [9.206, 1.606, 12.613], [11.729, 5.972, 12.607], [15.126, 8.733, 13.21], [12.605, 4.366, 13.199], [10.084, 8.738, 13.197], [7.559, 4.366, 13.179], [17.556, 4.673, 15.968], [20.272, 5.338, 15.88], [12.902, 6.012, 15.876], [21.051, 8.031, 15.908], [15.621, 6.69, 15.884], [13.677, 8.698, 15.896], [16.785, 1.986, 15.88], [18.337, 7.357, 15.83], [16.39, 9.377, 15.904], [9.41, 2.655, 15.838], [19.112, 10.043, 15.879], [12.134, 3.328, 15.908], [14.847, 4.001, 15.843], [17.947, 3.111, 18.496], [10.571, 3.787, 18.472], [13.292, 4.459, 18.488], [11.351, 6.473, 18.477], [16.002, 5.131, 18.489], [14.064, 7.147, 18.479], [22.212, 9.162, 18.478], [18.724, 5.808, 18.488], [16.784, 7.816, 18.472], [14.843, 9.838, 18.486], [19.493, 8.491, 18.487], [12.515, 1.771, 18.474], [15.229, 2.445, 18.462], [8.244, 1.56, 21.04], [10.96, 2.232, 21.04], [13.675, 2.904, 21.04], [11.735, 4.92, 21.04], [16.391, 3.576, 21.04], [14.451, 5.592, 21.04], [12.511, 7.607, 21.04], [19.106, 4.248, 21.04], [17.167, 6.264, 21.04], [15.227, 8.279, 21.04], [19.882, 6.936, 21.04], [17.942, 8.951, 21.04], [20.658, 9.623, 21.04], [17.555, 4.696, 23.407], [20.27, 5.368, 23.407], [12.899, 6.04, 23.407], [21.046, 8.055, 23.407], [15.615, 6.712, 23.407], [13.675, 8.727, 23.407], [16.779, 2.008, 23.407], [18.33, 7.383, 23.407], [16.391, 9.399, 23.407], [9.408, 2.68, 23.407], [19.106, 10.071, 23.407], [12.123, 3.352, 23.407], [14.839, 4.024, 23.407]]}, "structure_relaxed_by_DFT": {"cell_angstrom": [[10.087, 0.0, 0.0], [5.043, 8.735, 0.0], [0.0, 0.0, 28.907]], "elements": ["Mg", "Mg", "Mg", "Mg", "O", "O", "O", "O", "O", "O", "O", "O", "O", "O", "O", "O", "Ti", "Ti", "Ti", "Ti", "Ti", "Ti", "Ti", "Ti", "O", "O", "O", "O", "O", "O", "O", "O", "O", "O", "O", "O", "Mg", "Mg", "Mg", "Mg", "Mg", "Mg", "Mg", "Mg", "O", "O", "O", "O", "O", "O", "O", "O", "O", "O", "O", "O", "Ti", "Ti", "Ti", "Ti", "Ti", "Ti", "Ti", "Ti", "O", "O", "O", "O", "O", "O", "O", "O", "O", "O", "O", "O", "Mg", "Mg", "Mg", "Mg", "Au", "Au", "Au", "Au", "Au", "Au", "Au", "Au", "Au", "Au", "Au", "Au", "Au", "Au", "Au", "Au", "Au", "Au", "Au", "Au", "Au", "Au", "Au", "Au", "Au", "Au", "Au", "Au", "Au", "Au", "Au", "Au", "Au", "Au", "Au", "Au", "Au", "Au", "Au", "Au", "Au", "Au", "Au", "Au", "Au", "Au", "Au", "Au", "Au", "Au", "Au", "Au"], "positions_angstrom": [[2.519, 1.453, 5.5], [5.041, 5.821, 5.5], [7.562, 1.453, 5.5], [10.084, 5.821, 5.5], [3.491, 3.042, 5.79], [6.013, 7.41, 5.79], [8.534, 3.042, 5.79], [11.056, 7.41, 5.79], [5.7, 1.501, 5.789], [8.222, 5.868, 5.789], [10.744, 1.501, 5.789], [13.265, 5.868, 5.789], [5.932, 4.185, 5.789], [8.453, 8.552, 5.789], [10.975, 4.185, 5.789], [13.497, 8.552, 5.789], [15.128, 8.733, 6.62], [12.606, 4.366, 6.62], [10.085, 8.733, 6.62], [7.563, 4.366, 6.62], [5.042, 2.91, 7.114], [7.563, 7.278, 7.114], [10.085, 2.91, 7.114], [12.607, 7.278, 7.114], [4.088, 4.294, 7.987], [6.609, 8.661, 7.987], [9.131, 4.294, 7.987], [11.653, 8.661, 7.987], [4.322, 1.392, 7.987], [6.844, 5.76, 7.987], [9.365, 1.392, 7.987], [11.887, 5.76, 7.987], [6.716, 3.046, 7.987], [9.238, 7.413, 7.987], [11.76, 3.046, 7.987], [14.281, 7.413, 7.987], [2.522, 1.456, 8.915], [5.043, 5.824, 8.915], [7.565, 1.456, 8.915], [10.086, 5.824, 8.915], [0.001, 0.0, 9.476], [2.522, 4.365, 9.476], [5.041, 0.0, 9.476], [7.564, 4.366, 9.476], [0.959, 1.541, 10.418], [3.481, 5.895, 10.425], [6.0, 1.537, 10.427], [8.52, 5.905, 10.424], [3.232, 0.063, 10.423], [5.757, 4.419, 10.435], [8.278, 0.062, 10.417], [10.795, 4.431, 10.418], [3.38, 2.771, 10.431], [5.894, 7.131, 10.414], [8.414, 2.771, 10.428], [10.936, 7.138, 10.42], [5.045, 2.903, 11.309], [7.558, 7.28, 11.296], [10.092, 2.916, 11.297], [12.608, 7.279, 11.295], [2.516, 1.454, 11.785], [5.041, 5.824, 11.783], [7.575, 1.45, 11.782], [10.084, 5.827, 11.781], [6.601, 2.764, 12.646], [9.112, 7.152, 12.632], [11.646, 2.794, 12.614], [14.165, 7.153, 12.615], [4.391, 4.32, 12.656], [6.882, 8.692, 12.616], [9.422, 4.327, 12.625], [11.945, 8.684, 12.612], [4.149, 1.62, 12.639], [6.673, 6.001, 12.619], [9.205, 1.632, 12.632], [11.72, 5.996, 12.617], [15.121, 8.733, 13.094], [12.612, 4.374, 13.066], [10.095, 8.729, 13.065], [7.562, 4.366, 13.042], [17.558, 4.68, 15.747], [20.27, 5.346, 15.528], [12.896, 6.027, 15.589], [21.05, 8.047, 15.676], [15.626, 6.696, 15.543], [13.678, 8.713, 15.643], [16.782, 2.005, 15.477], [18.343, 7.362, 15.452], [16.399, 9.38, 15.628], [9.41, 2.66, 15.458], [19.111, 10.06, 15.54], [12.124, 3.333, 15.659], [14.839, 4.02, 15.44], [17.946, 3.104, 18.137], [10.562, 3.789, 18.112], [13.295, 4.458, 18.127], [11.35, 6.473, 18.135], [15.992, 5.133, 18.137], [14.065, 7.148, 18.133], [22.21, 9.174, 18.139], [18.729, 5.817, 18.137], [16.786, 7.811, 18.109], [14.846, 9.844, 18.133], [19.487, 8.5, 18.125], [12.518, 1.772, 18.138], [15.232, 2.453, 18.061], [8.245, 1.554, 20.6], [10.961, 2.226, 20.6], [13.676, 2.898, 20.6], [11.737, 4.914, 20.6], [16.392, 3.57, 20.6], [14.452, 5.586, 20.6], [12.512, 7.602, 20.6], [19.108, 4.242, 20.6], [17.168, 6.258, 20.6], [15.228, 8.274, 20.6], [19.883, 6.93, 20.6], [17.944, 8.946, 20.6], [20.659, 9.618, 20.6], [17.556, 4.69, 22.967], [20.271, 5.362, 22.967], [12.9, 6.034, 22.967], [21.047, 8.05, 22.967], [15.616, 6.706, 22.967], [13.676, 8.722, 22.967], [16.78, 2.002, 22.967], [18.332, 7.378, 22.967], [16.392, 9.394, 22.967], [9.409, 2.674, 22.967], [19.108, 10.065, 22.967], [12.125, 3.346, 22.967], [14.84, 4.018, 22.967]]}, "run_times": ["search of a film's placings with PET-MAD (132 atoms): 65 s on 16 vCPUs (AMD EPYC).", "r²SCAN+rVV10 relaxation of a slab, 5 runs (52 to 132 atoms): 68 to 778 s each on 16 vCPUs (AMD EPYC, Intel Xeon).", "r²SCAN+rVV10 levels of a slab (132 atoms): 134 s on 16 vCPUs (AMD EPYC)."]}